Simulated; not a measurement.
{"property": "formation energy and charge levels of a defect in a 2D semiconductor or insulator", "host": "monolayer MoS₂ (2H)", "formula": "MoS2", "defect": "O on a site of S beside a vacancy on a site of S across the layer", "symbol": "O_S–v_S(across)", "series": ["Atoms on a site of S, beside a vacancy on a site of S across the layer, in monolayer MoS₂, with what is put in changing", "Monolayers with O on the site of an anion beside a vacancy on the site of an anion across the layer, with the host changing"], "method": "Plane-wave PAW DFT in our DFT code, on a free-standing monolayer that repeats only in its plane, with no symmetry and no vibrations. r²SCAN+rVV10 made 66 rough relaxations in a cell of 48 sites at one k-point, from different sites, remade bonds, random moves and net spins, and from the lowest neutral shapes among 120 relaxations in the learned potential PET-MAD and in another. r²SCAN+rVV10 relaxed the lowest few at each charge in the main cell of 108 sites at Γ, and HSE06, which has no dispersion here, relaxed the lowest few of those, and each charge's shape at the next. r²SCAN+rVV10 also tried HSE06's lowest. rev-vdW-DF2 relaxed only r²SCAN+rVV10's lowest, or failing that HSE06's. Each of these three functionals has its own lattice, which is held. Forces were brought under 0.025 eV/Å. The charges from −2 to +2 were tried. The screened hybrid is a single point on HSE06's structure. It is r²SCAN with a share of exact exchange that follows the sheet's calculated screening, from 6% at short range to 100% at long range. Spin–orbit coupling is only in the values that name it, which are single points with any moment along the normal. Each listed charge's lowest state in the main cell was tested by our DFT code's search for lower electronic states. A charged cell is corrected to a lone defect by our own form of the dielectric-slab correction (after Komsa and others, Phys. Rev. X 4, 031044), with r²SCAN+rVV10's static polarisabilities and the far atoms' potentials.", "lab_check_and_known_error": "This kind missed its lab check for levels, sites and ionisation energies, and passed it for the type of doping. The levels were measured by tunnelling in Mo and W dichalcogenides on substrates, while these sheets are free, and are themselves uncertain by 0.1 to 0.35 eV. With spin–orbit shifts added, HSE06's one-electron levels missed 21 measured depths by 0.30 eV on average (14% of the gap, against a mark of 10%), mostly by being shallower, and ordered 87% of clearly different pairs rightly. Its charge transition levels missed 12 by 0.29 eV (15%), the screened hybrid's by 0.27 (14%), and both ordered only 55% rightly. HSE06 had the measured type of doping in 24 of 26 cases, and the site, shape or spin in 10 of 14, some of them measured on thicker crystals, and two hosts' ionisation energies missed by 3% on average. Before doubtful measurements were set aside those were 25 of 29, 10 of 15 and, for three hosts, 6%. No formation energy was checked against a measurement. In r²SCAN+rVV10, and mostly in Mo and W dichalcogenides, a cell about twice as large moved formation energies and levels by 0.02 eV on average (under 1% of the mean energy or gap), though a shallow carrier's can move by 0.2. In that functional VASP repeated 49 formation energies to 0.02 eV on average (0.7% of their mean size), and 99 levels to under 0.01 eV (0.3% of the gap). In 59 cases from across this kind, a search with three times the starts found an HSE06 state that was over 0.1 eV lower (4% of a typical gap) at 10 of 195 charges, by up to 0.85 eV, though at none in a Mo or W dichalcogenide.", "definitions": "A defect counts as named while its guests stay near their sites and no other atom leaves its own by most of a bond. Other defects of the same atoms, such as swaps, weren't searched in full. Charge transition levels are thermodynamic, between the lowest shapes and spins found at each charge, and include the weakly screened energy of charging a sheet in vacuum. Of the band gaps, only the screened hybrid's and G₀W₀'s have that energy too, so a level just beyond another method's edge (a negative depth) can be inside a free sheet's gap. The screened hybrid's depths can be a few tenths of an eV too large, as its gap is mostly wider than G₀W₀'s and lacks spin–orbit coupling. A substrate or a dielectric would narrow the gap, and make donors and acceptors shallower. A carrier spreads over the cell if its mean weight on the outer half of the atoms is over 60% of that on all. A charge that is only such a carrier isn't counted, and a method that doesn't hold a charge has no value for its levels. A defect that is positive at mid-gap acts as a donor, and one that is negative as an acceptor, while a neutral one may still be a deep trap. There two charges are given where a level lies within 0.1 eV, and a neutral defect's spread carrier counts as given up. The screening length is 2π times the in-plane polarisability. One-electron levels are Kohn–Sham eigenvalues above that method's valence band, aligned by the far atoms with no charge correction. They're among the ten bands on either side of the last filled one, less those that spread over the cell. Without spin or spin–orbit coupling each holds two electrons. HSE06's solid reservoirs have r²SCAN+rVV10's cells, which are scaled to its own minimum unless they hold layers, chains or molecules. In a limit that is rich in one of the host's elements, the monolayer sets the other's, and no further compound is considered. A method in which the monolayer is unstable against its elements has no such limits. Heights count from the bent sheet, and nearest atoms are in Å from the defect's middle, with z along the normal. Moments are Hirshfeld's. A small v is a vacancy.", "notes": ["In HSE06 the level to the charge +2 lies well inside the valence band, and isn't listed.", "In HSE06 the level to the charge -2 lies well inside the conduction band, and isn't listed.", "In HSE06 the charge +1 is stable over less than 0.15 eV, which is within the method's error."], "host_values": {"lattice_constants_Å": {"HSE06": [3.15], "r²SCAN+rVV10": [3.172], "rev-vdW-DF2": [3.17]}, "bonds_in_HSE06_Å": {"Mo–S": [2.39]}, "band_gap_eV": {"HSE06": 2.22, "screened hybrid": 2.75, "r²SCAN+rVV10": 1.77, "rev-vdW-DF2": 1.73, "r²SCAN+rVV10 with spin–orbit coupling": 1.73, "G₀W₀ from r²SCAN, on HSE06's structure": 2.49}, "valence_band_from_the_vacuum_eV": {"HSE06": -6.38, "screened hybrid": -6.66, "r²SCAN+rVV10": -6.16, "rev-vdW-DF2": -6.16, "r²SCAN+rVV10 with spin–orbit coupling": -6.12}, "static_screening_length_in_r²SCAN+rVV10_Å": 42.2, "formation_energy_eV_per_formula_unit": {"HSE06": -2.92, "r²SCAN+rVV10": -2.78, "rev-vdW-DF2": -2.68}}, "formation_energy_when_neutral_eV": {"from O₂ gas and α-S": {"HSE06": 1.82, "r²SCAN+rVV10": 1.54, "rev-vdW-DF2": 1.37}, "on the two limits": "They are lower bounds, since a guest's own compounds with the host's elements may form first, which can raise them by several eV.", "Mo-rich, with O from O₂ gas": {"HSE06": -1.1, "r²SCAN+rVV10": -1.24, "rev-vdW-DF2": -1.3}, "S-rich, with O from O₂ gas": {"HSE06": 1.82, "r²SCAN+rVV10": 1.54, "rev-vdW-DF2": 1.37}}, "energy_to_part_it_into_its_two_neutral_defects_eV": {"HSE06": 0.08, "r²SCAN+rVV10": 0.08, "rev-vdW-DF2": 0.1}, "charge_with_the_Fermi_level_at_mid_gap": {"HSE06": "0", "screened hybrid": "0", "r²SCAN+rVV10": "0", "rev-vdW-DF2": "0"}, "charges_stable_within_the_gap": {"HSE06": [1, 0, -1], "screened hybrid": [1, 0, -1]}, "charge_transition_levels": [{"transition": "(+1/0)", "from_the_vacuum_eV": {"HSE06": -6.31, "screened hybrid": -6.33, "r²SCAN+rVV10": -6.29, "rev-vdW-DF2": -6.37, "r²SCAN+rVV10 with spin–orbit coupling": -6.29}, "above_the_valence_band_eV": {"HSE06": 0.07, "screened hybrid": 0.33, "r²SCAN+rVV10": -0.13, "rev-vdW-DF2": -0.21, "r²SCAN+rVV10 with spin–orbit coupling": -0.17}, "below_the_conduction_band_eV": {"HSE06": 2.15, "screened hybrid": 2.43, "r²SCAN+rVV10": 1.9, "rev-vdW-DF2": 1.94, "r²SCAN+rVV10 with spin–orbit coupling": 1.9}}, {"transition": "(0/-1)", "from_the_vacuum_eV": {"HSE06": -4.6, "screened hybrid": -4.58, "r²SCAN+rVV10": -4.58, "rev-vdW-DF2": -4.54, "r²SCAN+rVV10 with spin–orbit coupling": -4.58}, "above_the_valence_band_eV": {"HSE06": 1.77, "screened hybrid": 2.08, "r²SCAN+rVV10": 1.58, "rev-vdW-DF2": 1.62, "r²SCAN+rVV10 with spin–orbit coupling": 1.54}, "below_the_conduction_band_eV": {"HSE06": 0.45, "screened hybrid": 0.68, "r²SCAN+rVV10": 0.19, "rev-vdW-DF2": 0.11, "r²SCAN+rVV10 with spin–orbit coupling": 0.19}}], "agreement_of_the_methods": "HSE06, r²SCAN+rVV10 and rev-vdW-DF2 agree on the sign of the formation energy from the elements, and span 0.45 eV, or 25% of the largest. HSE06, screened hybrid, r²SCAN+rVV10 and rev-vdW-DF2 agree on its charge at mid-gap. From the vacuum, the 4 functionals' (+1/0) levels span 0.08 eV, or 4% of HSE06's gap. From the vacuum, the 4 functionals' (0/-1) levels span 0.06 eV, or 3% of HSE06's gap.", "states": [{"charge": 1, "method": "HSE06", "net_spin_μB": 1, "structure": "One O lies 0.61 Å inwards from a site of S, with 3 Mo at 2.00 Å. A site of S is empty, and around it Mo–Mo is 3.05 Å, against 3.15 Å in the perfect sheet. The two sites are 3.10 Å apart, one above the other.", "largest_moments_μB": ["Mo 0.25", "Mo 0.25", "Mo 0.25", "O 0.16"], "Bader_charges_e": ["O -1.15"], "one_electron_levels_in_the_gap_eV": {"HSE06": ["1.36 (×2): up, empty, 68% on Mo, 31% on S", "0.99: down, empty, 59% on Mo, 27% on S, 14% on O", "1.60 (×2): down, empty, 69% on Mo, 29% on S"], "r²SCAN+rVV10 with spin–orbit coupling": ["0.44: empty", "0.86: empty", "0.91: empty", "1.04: empty", "1.10: empty"]}, "charge_correction_eV": 0.76, "nearest_atoms": ["O 0.00 0.00 0.95", "Mo 0.00 -1.76 0.01", "Mo -1.53 0.88 0.01", "Mo 1.53 0.88 0.01", "S -1.56 2.66 -1.54", "S 1.56 2.66 -1.54", "S -3.09 0.01 -1.54", "S -1.53 -2.68 -1.54", "S 1.53 -2.68 -1.54", "S 3.09 0.01 -1.54", "S -1.57 2.67 1.56", "S -3.10 0.03 1.56", "S 1.57 2.67 1.56", "S -1.52 -2.70 1.56", "S 1.52 -2.70 1.56", "S 3.10 0.03 1.56"]}, {"charge": 0, "method": "HSE06", "net_spin_μB": 0, "structure": "One O lies 0.42 Å inwards from a site of S, with 3 Mo at 2.02 Å. A site of S is empty, and around it Mo–Mo is 2.91 Å, against 3.15 Å in the perfect sheet. The two sites are 3.10 Å apart, one above the other.", "Bader_charges_e": ["O -1.09"], "one_electron_levels_in_the_gap_eV": {"HSE06": ["1.85 (×2): empty, 69% on Mo, 30% on S"], "r²SCAN+rVV10 with spin–orbit coupling": ["1.29 (×2): empty", "1.35 (×2): empty"]}, "nearest_atoms": ["O 0.00 0.00 1.14", "Mo 0.00 -1.68 0.01", "Mo -1.45 0.84 0.01", "Mo 1.45 0.84 0.01", "S -1.53 2.64 -1.53", "S 1.52 -2.64 -1.53", "S 1.53 2.64 -1.53", "S -3.05 0.00 -1.54", "S -1.52 -2.65 -1.53", "S 3.05 0.00 -1.53", "S 1.55 2.65 1.56", "S -1.55 2.65 1.56", "S 1.52 -2.67 1.56", "S -1.52 -2.67 1.56", "S 3.07 0.02 1.56", "S -3.07 0.02 1.56"]}, {"charge": -1, "method": "HSE06", "net_spin_μB": 1, "structure": "One O lies 0.43 Å inwards from a site of S, with 3 Mo at 2.03 Å. A site of S is empty, and around it Mo–Mo is 2.90 (×2) and 3.02 Å, against 3.15 Å in the perfect sheet. The two sites are 3.10 Å apart, one above the other.", "largest_moments_μB": ["Mo 0.57", "Mo 0.56", "Mo -0.22", "Mo -0.09"], "Bader_charges_e": ["O -1.11"], "one_electron_levels_in_the_gap_eV": {"HSE06": ["0.25: up, filled, 56% on Mo, 32% on S, 12% on O", "1.00: up, filled, 68% on Mo, 31% on S", "0.15: down, filled, 64% on Mo, 34% on S", "0.39: down, filled, 60% on Mo, 29% on S, 11% on O"], "r²SCAN+rVV10 with spin–orbit coupling": ["0.14: filled", "0.27: filled", "0.38: filled", "1.08: filled", "1.67: empty"]}, "charge_correction_eV": 0.77, "nearest_atoms": ["O 0.00 0.01 1.15", "Mo 0.00 -1.66 0.00", "Mo -1.51 0.81 0.06", "Mo 1.51 0.81 0.06", "S -1.54 2.61 -1.51", "S 1.55 2.61 -1.51", "S -1.53 -2.63 -1.54", "S 1.53 -2.63 -1.53", "S 1.52 -2.67 1.56", "S -1.52 -2.67 1.56", "S 3.07 -0.01 -1.52", "S -3.07 -0.01 -1.53", "S 1.55 2.67 1.59", "S -1.55 2.67 1.59", "S 3.11 -0.01 1.60", "S -3.11 -0.01 1.59"], "next_states_found": [{"higher_by_eV": {"HSE06": 0.28}, "net_spin_μB": 3, "structure": "One O lies 0.62 Å inwards from a site of S, with 3 Mo at 2.01 Å. A site of S is empty, and around it Mo–Mo is 3.11 Å, against 3.15 Å in the perfect sheet. The two sites are 3.10 Å apart, one above the other."}]}], "run_times": ["r²SCAN+rVV10 single point in our DFT code (48 atoms): 16 s on 4 vCPUs (AMD EPYC).", "r²SCAN+rVV10 rough relaxations of the search, up to eight in turn, in our DFT code, 19 runs (47 atoms): 43 to 1,495 s each on 4 vCPUs (AMD EPYC, Intel Xeon).", "relaxations with a learned potential, and not DFT (47 atoms): 10 s on one shared H100.", "relaxations with the learned potential PET-MAD, and not DFT (47 atoms): 146 s on 16 vCPUs (AMD EPYC).", "r²SCAN+rVV10 single point in our DFT code, 7 runs (107 to 108 atoms): 28 to 103 s each on 16 vCPUs (AMD EPYC, Intel Xeon).", "r²SCAN+rVV10 relaxation in our DFT code, 9 runs (107 atoms): 43 to 346 s each on 16 vCPUs (AMD EPYC, Intel Xeon).", "HSE06 single point in our DFT code (108 atoms): 13 s on one H200.", "HSE06 relaxation in our DFT code, 8 runs (107 atoms): 152 to 1,822 s each on 16 vCPUs (AMD EPYC, AMD EPYC 9755, Intel Xeon).", "HSE06 relaxation in our DFT code, 2 runs (107 atoms): 13 to 16 s each on one H200.", "HSE06 search for a lower electronic state in our DFT code (107 atoms): 1,066 s on 32 vCPUs (AMD EPYC).", "r²SCAN+rVV10 search for a lower electronic state in our DFT code, 6 runs (107 atoms): 236 to 1,933 s each on 16 vCPUs (AMD EPYC, Intel Xeon).", "screened hybrid single point in our DFT code (108 atoms): 24 s on one H200.", "screened hybrid single point with a search for a lower electronic state in our DFT code (107 atoms): 50 s on one H100.", "rev-vdW-DF2 single point in our DFT code (108 atoms): 30 s on 16 vCPUs (AMD EPYC).", "rev-vdW-DF2 relaxation with a search for a lower electronic state in our DFT code, 5 runs (107 atoms): 47 to 159 s each on 16 vCPUs (AMD EPYC).", "r²SCAN+rVV10 spin–orbit single point in our DFT code (108 atoms): 11 s on one H200.", "r²SCAN+rVV10 spin–orbit single point with a search for a lower electronic state in our DFT code (107 atoms): 19 s on one H100.", "HSE06 search for a lower electronic state in our DFT code, 4 runs (107 atoms): 34 to 44 s each on one H200.", "screened hybrid single point with a search for a lower electronic state in our DFT code, 4 runs (107 atoms): 35 to 97 s each on one H200.", "r²SCAN+rVV10 spin–orbit single point with a search for a lower electronic state in our DFT code, 4 runs (107 atoms): 15 to 34 s each on one H200.", "HSE06 search for a lower electronic state in our DFT code (107 atoms): 86 s on one H100."]}